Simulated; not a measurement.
{"formula": "Rb3Ac3PuO8", "space_group": "R-3m", "property": "magnetic ground state among collinear orders", "method": {"name": "r²SCAN+U (U = 1 eV on Pu)", "program": "dft", "known_error": "Our tests don't give its error for the magnetic order of a compound of Np or Pu, and it can choose the wrong order, or give one to a crystal that really has none."}, "notes": ["The moments are spins alone, and a site's is that within a sphere whose radius is about 0.4 of its atom's shortest bond.", "The values with spin–orbit coupling rest on a further run, with no atom moved and the spins started along c. All the others leave it out. A small change in an actinide's spin doesn't show that the coupling matters little.", "The moments on plutonium are the spins alone, without the orbital moment, which opposes the spin and is usually as large or larger. The real moments on plutonium, and their order, may be quite different, or they may vanish."], "caution": "Some of these results are doubtful; see the notes after them.", "values": {"magnetic_order": "ferromagnetic", "kind_of_order_is_decided_in_this_method": false, "net_moment_μB_per_formula_unit": 4.0, "magnetisation_T": 0.14, "site_moments_μB": {"Pu": 3.59}, "with_spin_orbit": {"sizes_of_spin_moments_μB": {"Pu": 3.41}, "net_spin_moment_μB_per_formula_unit": 3.85}, "without_it_on_the_same_k_points": {"sizes_of_spin_moments_μB": {"Pu": 3.59}, "net_spin_moment_μB_per_formula_unit": 4.0}}, "structure": {"cell": {"a": 7.593, "c": 19.762}, "sites": [["Rb", "9d", 0.5, 0, 0.5], ["Ac", "9e", 0.5, 0, 0], ["Pu", "3a", 0, 0, 0], ["O", "6c", 0, 0, 0.2713], ["O", "18h", 0.1514, 0.8486, 0.056]], "relaxed_in": "r²SCAN+U (U = 1 eV on Pu)", "starting_structure": "a calculated one from the Alexandria database"}, "ground_state": {"method": "r²SCAN+U", "program": "dft", "energy_above_hull_meV_per_atom": 37}, "notes_on_the_results": {"notes": ["The magnetic order is undecided, since the lowest states are too close to rank with confidence. One of them has opposed spins and no net moment, and the values are for another. The spins lie 7.6 Å or more apart and hardly couple, so they would be paramagnetic at all but the lowest temperatures.", "This is the lowest state found from four collinear starts. With the full k-points, and relaxed only where that promised a gain, the best other state, in which the share of Pu–Pu pairs that are opposed is none at 7.59 Å and all at 7.91 Å, lies within 0.1 meV per Pu of it. The gap depends on the order: in r²SCAN+U and on the same k-points, another state, with opposed spins and no net moment, has a gap that is 0.05 eV wider.", "The electrons with a U may settle in several states, and this is the lowest that a search found in this cell."]}}